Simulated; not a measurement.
{"formula": "Ta2RuRh", "space_group": "I4/mmm", "property": "electric field gradients and quadrupole couplings", "method": {"name": "r²SCAN", "program": "dft", "known_error": "In our tests on 74 crystals, 83 quadrupole couplings of various elements lay typically 10% from the measured ones, and within 25% four times in five, though small ones can be far off."}, "notes": ["The gradients are for atoms at rest. Vzz is the tensor's principal value of largest size. A coupling is the size of eQVzz/h, for the isotope's tabulated quadrupole moment Q (Stone, IAEA, INDC(NDS)-0833, 2021).", "Spin–orbit coupling is left out, which can move the gradients at and beside Ta. In our tests it moved some heavy elements' by next to nothing, and Bi's in Bi₂Se₃ by over half."], "caution": "Some of these results are doubtful; see the notes after them.", "structure": {"cell": {"a": 4.165, "c": 7.248}, "sites": [["Ta", "4d", 0, 0.5, 0.25], ["Ru", "2a", 0, 0, 0], ["Rh", "2b", 0, 0, 0.5]], "relaxed_in": "r²SCAN", "starting_structure": "a calculated one from the Alexandria database"}, "values": {"sites": {"Ta": {"Vzz_1e21_V_per_m2": 1.86, "asymmetry": 0.0, "isotope": "181Ta", "quadrupole_coupling_size_MHz": 143, "highest_NQR_line_MHz": 30.5}, "Ru": {"Vzz_1e21_V_per_m2": 1.06, "asymmetry": 0.0, "Vzz_axis": "along c", "isotope": "101Ru", "quadrupole_coupling_size_MHz": 11.7, "highest_NQR_line_MHz": 3.52}, "Rh": {"Vzz_1e21_V_per_m2": 3.47, "asymmetry": 0.0}}}, "ground_state": {"method": "r²SCAN", "program": "dft", "energy_above_hull_meV_per_atom": 85, "magnetic_order": "none"}, "notes_on_the_results": {"notes": ["By Löwdin's projections, Ru's d orbitals hold 7.34 electrons, and dxy + dx²−y² − (dxz + dyz)/2 − dz² is 0.00, with z along the axis of Vzz. These counts move charge from anions to cations, so they compare only between sites with like neighbours, and to about 0.03 electron. A positive imbalance makes Vzz more positive, but uneven p orbitals, which aren't counted, often outweigh it.", "At Ta and Rh, a coarser mesh of k-points may change the gradient by up to a quarter, or by 0.04 × 10²¹ V/m² where it is small."]}, "run_times": {"this_property": ["r²SCAN single point with electric field gradients (4 atoms, 16,000 k-points): 13 s on 16 vCPUs (AMD EPYC).", "r²SCAN single point with electric field gradients (4 atoms, 6,400 k-points): 21 s on 4 vCPUs (AMD EPYC).", "r²SCAN single point (4 atoms, 3,456 k-points): 23 s on 4 vCPUs (AMD EPYC).", "Together these used 6.4 vCPU-minutes."]}}